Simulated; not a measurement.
{"material": "amorphous SiO₂/largely crystalline HfO₂ with an oxide layer of 75% Be and 25% In", "family": "dipole layers between amorphous silica and largely crystalline hafnia", "design": {"dopant": "In", "codopant": "Be", "share": 75}, "added_cations_1e14_per_cm2": {"Be": 5.44, "In": 1.81}, "method": "Learned potentials made this structure. NEP89 quenched the two films, and PET-MAD relaxed them, and then, with every mass set to 25 u, melted the middle of the stack at 5000 K, held it at 3200 K for 4.5 ps, cooled it to 1400 K in 9 ps and then to 100 K, and relaxed it. r²SCAN at 500 eV (PAW, Γ point, dipole correction) then relaxed it for up to 12 steps, towards 0.12 eV/Å. Atoms tagged 0 stayed where the potentials put them, and those tagged 2 moved as one body. The undoped stacks' and crystalline oxides' values were calculated beforehand in the DFT code, with the same PAW files. A threshold shift is the vacuum step of a blank, which is the same stack with a layer of HfO₂, less this stack's.", "check_against_measurements": "This method missed its check: for six elements, differences between mean shifts were 0.32 V off, where 0.25 was allowed and predicting no change gives 0.44. That supports a large change's direction, and not its size. The other quantities are unchecked. No measured shift was compared for Be. No measured shift was compared for In.", "limits": "There is no silicon channel, gate metal or fixed charge, and the layer was put at the interface by hand. The potentials have no explicit long-range electrostatics. PET-MAD's energies favour large dipoles more than r²SCAN's do, so it probably exaggerates differences between layers. The slab's free faces can set its gap. The melt's height is fixed by an assumed volume for each oxide, which the added thickness mostly repeats.", "note": "This is one small glass. Its step scatters from glass to glass by 0.6 to 1.2 V, depending on the layer, so only the mean of many is a prediction. A state's shares are as the DFT code divides it among the atoms, and another division would give other shares.", "zero_of_the_shifts": "The blank only adds HfO₂ to HfO₂, which should shift nothing, yet its vacuum step lies 0.26 ± 0.05 V from that of the stack with no layer, for an unknown cause. So the zero of these shifts is unsure by about that much, and those from the blank were mostly more negative than the measured ones.", "threshold_shift_of_all_cells_V": {"mean": 0.143, "standard_error": 0.076, "cells": 128, "mean_from_the_stack_with_no_layer": 0.407}, "r2SCAN": {"vacuum_step_hafnia_less_silica_eV": -1.644, "slab_gap_eV": 4.025, "highest_filled_state_shares": {"Si": 0.0, "O": 0.94, "Hf": 0.05, "Be": 0.0, "In": 0.0}, "lowest_empty_state_shares": {"Si": 0.01, "O": 0.5, "Hf": 0.33, "Be": 0.01, "In": 0.16}, "threshold_shift_V": 0.403, "largest_force_left_eV_per_angstrom": 0.109, "dopants": {"Be": {"effective_coordination_number": 3.19, "oxygen_bond_angstrom": 1.576, "share_of_its_oxygens_on_Si": 0.47, "share_of_its_oxygens_on_Hf": 0.47}, "In": {"effective_coordination_number": 4.73, "oxygen_bond_angstrom": 2.113, "share_of_its_oxygens_on_Si": 0.2, "share_of_its_oxygens_on_Hf": 0.8}}, "Si_O_Si_bridges": 42, "oxygens_on_one_Si": 12, "O_O_bonds": 0}, "structure_from_the_learned_potentials": {"cell_angstrom": [10.5, 10.5, 28.0], "elements": "Si Si O O O O Si Si O Si Si Si O O Si O O O O O Si Si Si O Si Si O O Si Si O Si O O O O O Si Si O O O O O O O O O O O Si O Si O O O Si O O O Si O O O O O O O O Si Si O O O O O Hf Hf Hf O O O Hf O O O O O Hf O Hf O Hf O O O O Hf O O Hf O Hf Hf Hf O O Hf Hf O Hf O O O O O Hf O O O O O Hf Hf Hf O Hf O Hf O O O O O O Hf O O O O O Hf O Hf Be Be Be O In O O O O O O O Be O Be In Be", "tags": "11101110100010000010101010011111000100001110011001001010010111100110010111211111121212222121212112221222111211222212111221212112221111222222112111111111111111111", "positions_angstrom": [[2.39, 0.827, 11.674], [8.21, 1.016, 9.298], [1.604, 5.762, 9.623], [2.651, 1.291, 7.248], [0.078, 2.535, 14.516], [10.211, 9.27, 12.394], [1.767, 6.016, 13.362], [8.625, 1.405, 6.138], [6.5, 9.297, 19.153], [2.862, 2.906, 7.178], [1.826, 6.92, 8.531], [10.411, 3.842, 6.089], [1.443, 7.52, 13.986], [6.499, 3.457, 7.412], [7.624, 4.631, 7.456], [4.256, 3.054, 6.257], [7.015, 5.874, 6.632], [8.949, 10.359, 5.716], [5.673, 6.449, 11.77], [7.37, 8.236, 5.59], [9.886, 0.247, 11.868], [3.783, 0.12, 7.285], [3.147, 3.344, 10.252], [3.461, 9.398, 6.254], [5.807, 7.922, 11.085], [7.291, 8.768, 8.796], [8.755, 1.414, 7.782], [6.075, 2.506, 18.979], [0.794, 4.978, 10.784], [8.261, 4.05, 10.323], [8.939, 1.038, 12.988], [4.621, 5.268, 12.098], [2.096, 7.242, 5.385], [6.136, 8.044, 7.906], [7.091, 1.838, 5.652], [0.719, 5.904, 12.106], [9.135, 4.276, 7.001], [0.604, 6.722, 5.872], [6.324, 7.329, 6.443], [3.176, 3.6, 8.637], [5.433, 4.478, 13.312], [0.791, 1.076, 11.658], [7.878, 2.474, 10.006], [7.843, 4.937, 9.019], [9.776, 2.42, 5.506], [7.169, 7.932, 10.167], [1.815, 8.3, 9.383], [1.421, 3.504, 6.672], [3.222, 7.095, 7.708], [9.861, 4.338, 10.432], [3.409, 7.758, 6.23], [8.639, 8.682, 7.837], [7.132, 4.447, 13.342], [4.869, 7.239, 5.721], [4.385, 8.004, 10.276], [10.0, 7.893, 5.607], [8.78, 8.806, 6.189], [2.755, 9.824, 11.224], [7.026, 10.352, 9.044], [7.624, 4.506, 11.761], [9.156, 8.793, 16.054], [3.3, 5.925, 12.758], [1.788, 3.733, 11.039], [5.224, 0.85, 7.061], [3.758, 9.966, 8.746], [9.524, 9.358, 17.586], [4.339, 4.27, 10.866], [0.204, 5.249, 5.252], [0.657, 6.54, 7.49], [3.187, 9.019, 9.905], [5.748, 2.313, 6.54], [9.201, 0.29, 10.369], [5.938, 1.317, 16.471], [3.506, 1.035, 17.691], [8.017, 2.453, 22.743], [4.923, 8.158, 14.276], [7.81, 5.841, 17.227], [5.167, 4.368, 18.64], [5.394, 7.689, 18.566], [7.75, 0.68, 18.161], [9.199, 7.221, 16.572], [2.767, 5.958, 22.736], [10.447, 7.604, 18.47], [10.459, 2.456, 22.686], [5.377, 0.254, 14.056], [8.019, 5.952, 22.738], [2.761, 9.457, 22.74], [10.413, 7.709, 20.729], [9.164, 7.705, 22.316], [9.136, 6.035, 18.786], [6.577, 9.453, 21.215], [3.453, 3.896, 17.859], [9.165, 0.702, 22.318], [1.169, 5.997, 19.026], [7.69, 4.2, 20.926], [1.064, 4.254, 17.082], [0.994, 9.457, 19.087], [3.911, 0.704, 22.316], [5.163, 0.703, 20.731], [7.692, 0.701, 20.93], [3.635, 0.777, 14.947], [5.164, 7.702, 20.729], [3.911, 7.706, 22.313], [3.913, 4.205, 22.317], [7.567, 2.551, 17.222], [8.679, 1.545, 15.834], [6.227, 7.12, 16.75], [1.328, 5.958, 21.21], [5.636, 0.486, 18.312], [0.464, 1.176, 17.007], [6.577, 5.952, 21.214], [7.691, 7.704, 20.928], [5.163, 4.203, 20.733], [10.414, 0.704, 20.73], [4.393, 9.223, 17.855], [10.46, 5.957, 22.683], [5.43, 6.511, 14.967], [7.828, 9.256, 15.342], [8.884, 4.194, 16.954], [2.441, 7.708, 20.921], [2.442, 0.707, 20.924], [1.535, 4.826, 14.385], [6.576, 2.45, 21.216], [2.139, 2.456, 17.419], [1.325, 9.458, 21.21], [1.056, 2.513, 19.141], [9.75, 0.706, 18.638], [10.455, 9.458, 22.685], [1.328, 2.456, 21.212], [2.766, 2.457, 22.741], [6.346, 4.291, 17.015], [2.524, 9.713, 15.537], [9.008, 2.6, 18.801], [1.506, 7.652, 16.956], [5.202, 9.453, 22.683], [9.164, 4.201, 22.313], [5.208, 2.453, 22.689], [5.21, 5.957, 22.689], [8.012, 9.453, 22.748], [2.442, 4.206, 20.926], [6.548, 5.93, 19.054], [10.218, 4.233, 18.601], [10.414, 4.202, 20.727], [2.497, 5.742, 17.244], [9.188, 2.389, 13.801], [1.39, 3.342, 14.649], [5.377, 9.308, 13.421], [5.98, 9.139, 12.08], [7.312, 0.604, 14.581], [7.296, 5.695, 14.404], [3.966, 6.238, 18.576], [10.472, 9.015, 15.103], [3.742, 5.937, 15.777], [2.553, 2.458, 15.408], [3.259, 1.783, 10.662], [7.783, 3.104, 13.948], [1.491, 8.396, 15.391], [2.895, 0.985, 13.198], [0.237, 8.56, 13.577], [2.424, 9.669, 17.622], [10.199, 1.684, 15.73]]}, "structure_after_r2SCAN": {"cell_angstrom": [10.5, 10.5, 28.0], "elements": "Si Si O O O O Si Si O Si Si Si O O Si O O O O O Si Si Si O Si Si O O Si Si O Si O O O O O Si Si O O O O O O O O O O O Si O Si O O O Si O O O Si O O O O O O O O Si Si O O O O O Hf Hf Hf O O O Hf O O O O O Hf O Hf O Hf O O O O Hf O O Hf O Hf Hf Hf O O Hf Hf O Hf O O O O O Hf O O O O O Hf Hf Hf O Hf O Hf O O O O O O Hf O O O O O Hf O Hf Be Be Be O In O O O O O O O Be O Be In Be", "tags": "11101110100010000010101010011111000100001110011001001010010111100110010111211111121212222121212112221222111211222212111221212112221111222222112111111111111111111", "positions_angstrom": [[2.516, 0.806, 11.574], [8.214, 1.009, 9.272], [1.643, 5.738, 9.605], [2.651, 1.291, 7.248], [0.335, 2.601, 14.298], [10.324, 9.253, 12.171], [1.897, 6.039, 13.234], [8.625, 1.405, 6.138], [6.856, 9.239, 18.813], [2.862, 2.906, 7.178], [1.826, 6.92, 8.531], [10.411, 3.842, 6.089], [1.652, 7.591, 13.707], [6.499, 3.457, 7.412], [7.624, 4.631, 7.456], [4.256, 3.054, 6.257], [7.015, 5.874, 6.632], [8.949, 10.359, 5.716], [5.774, 6.506, 11.852], [7.37, 8.236, 5.59], [10.017, 0.249, 11.699], [3.783, 0.12, 7.285], [3.273, 3.319, 10.231], [3.461, 9.398, 6.254], [5.847, 7.912, 10.999], [7.291, 8.768, 8.796], [8.755, 1.414, 7.782], [6.387, 2.455, 18.637], [0.87, 4.896, 10.742], [8.343, 4.018, 10.272], [9.106, 1.055, 12.826], [4.763, 5.235, 12.033], [2.096, 7.242, 5.385], [6.136, 8.044, 7.906], [7.091, 1.838, 5.652], [0.754, 5.784, 12.09], [9.135, 4.276, 7.001], [0.604, 6.722, 5.872], [6.324, 7.329, 6.443], [3.176, 3.6, 8.637], [5.619, 4.528, 13.27], [0.923, 1.046, 11.436], [7.892, 2.461, 9.991], [7.843, 4.937, 9.019], [9.776, 2.42, 5.506], [7.226, 7.86, 10.121], [1.833, 8.284, 9.405], [1.421, 3.504, 6.672], [3.222, 7.095, 7.708], [9.962, 4.228, 10.335], [3.409, 7.758, 6.23], [8.639, 8.682, 7.837], [7.319, 4.419, 13.296], [4.869, 7.239, 5.721], [4.419, 7.894, 10.2], [10.0, 7.893, 5.607], [8.78, 8.806, 6.189], [2.901, 9.776, 11.225], [7.026, 10.352, 9.044], [7.769, 4.511, 11.723], [9.41, 8.796, 15.758], [3.39, 5.868, 12.575], [1.934, 3.718, 11.045], [5.224, 0.85, 7.061], [3.758, 9.966, 8.746], [9.786, 9.31, 17.303], [4.517, 4.222, 10.811], [0.204, 5.249, 5.252], [0.657, 6.54, 7.49], [3.241, 8.967, 9.882], [5.748, 2.313, 6.54], [9.27, 0.275, 10.246], [6.284, 1.26, 16.13], [3.837, 0.989, 17.17], [8.341, 2.396, 22.397], [5.078, 8.346, 14.117], [8.107, 5.787, 16.728], [5.487, 4.339, 18.291], [5.712, 7.633, 18.238], [8.074, 0.641, 17.804], [9.508, 7.207, 16.186], [3.091, 5.901, 22.391], [10.739, 7.546, 18.118], [10.783, 2.399, 22.34], [5.53, 0.406, 13.744], [8.343, 5.895, 22.392], [3.084, 9.4, 22.394], [10.736, 7.652, 20.383], [9.488, 7.648, 21.97], [9.423, 5.992, 18.361], [6.901, 9.396, 20.87], [3.746, 3.87, 17.558], [9.488, 0.645, 21.972], [1.47, 5.946, 18.674], [8.014, 4.143, 20.58], [1.337, 4.163, 16.791], [1.303, 9.409, 18.756], [4.235, 0.648, 21.97], [5.487, 0.646, 20.385], [8.016, 0.644, 20.584], [3.86, 0.834, 14.775], [5.487, 7.646, 20.383], [4.235, 7.649, 21.967], [4.237, 4.148, 21.972], [7.889, 2.509, 16.844], [9.024, 1.462, 15.452], [6.522, 7.119, 16.421], [1.651, 5.901, 20.864], [6.004, 0.438, 17.988], [0.791, 1.105, 16.705], [6.901, 5.895, 20.869], [8.015, 7.648, 20.582], [5.487, 4.147, 20.387], [10.738, 0.648, 20.384], [4.675, 9.217, 17.689], [10.784, 5.9, 22.337], [5.678, 6.653, 14.627], [8.055, 9.2, 15.052], [9.195, 4.132, 16.572], [2.765, 7.652, 20.576], [2.766, 0.651, 20.578], [1.758, 4.992, 14.432], [6.9, 2.394, 20.87], [2.451, 2.424, 17.158], [1.648, 9.401, 20.865], [1.336, 2.421, 18.83], [10.076, 0.666, 18.32], [10.779, 9.401, 22.339], [1.652, 2.4, 20.867], [3.09, 2.4, 22.396], [6.645, 4.222, 16.676], [2.772, 9.703, 15.25], [9.304, 2.554, 18.448], [1.787, 7.608, 16.616], [5.526, 9.396, 22.337], [9.488, 4.145, 21.967], [5.532, 2.396, 22.344], [5.534, 5.9, 22.343], [8.336, 9.397, 22.402], [2.766, 4.15, 20.58], [6.855, 5.881, 18.71], [10.48, 4.204, 18.26], [10.738, 4.146, 20.382], [2.773, 5.683, 16.86], [9.344, 2.324, 13.827], [1.591, 3.454, 14.552], [5.427, 9.459, 13.178], [6.005, 9.23, 11.846], [7.493, 0.53, 14.304], [7.586, 5.668, 14.345], [4.27, 6.21, 18.181], [10.726, 9.106, 14.841], [4.089, 5.979, 15.468], [2.811, 2.563, 15.162], [3.411, 1.753, 10.578], [7.898, 3.062, 13.92], [1.744, 8.445, 15.101], [2.967, 1.028, 13.087], [0.45, 8.614, 13.336], [2.734, 9.605, 17.309], [10.558, 1.596, 15.43]]}, "run_times": ["melt and quench of 2 cells with the learned potential PET-MAD, 64 runs (161 atoms): 4,097 to 6,039 s each on 4 vCPUs (AMD EPYC).", "r²SCAN relaxation, 128 runs (161 atoms): 120 to 942 s each on 16 vCPUs (AMD EPYC, Intel Xeon).", "HSE06 single point, 4 runs (161 atoms): 430 to 622 s each on 16 vCPUs (AMD EPYC)."]}